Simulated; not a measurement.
{"title": "Selective deposition: binding and first reactions of PH₂(tBu) [(tert-butyl)phosphine] on bare Si₀.₅Ge₀.₅(100), with buckled dimers (p(2×2))", "notation": "A star marks what is bound to the surface. tBu is tert-butyl.", "series": [{"series": "Selective deposition: PH₂(tBu) [(tert-butyl)phosphine] on each surface", "what_changes": "the surface"}, {"series": "Selective deposition: each precursor on bare Si₀.₅Ge₀.₅(100), with buckled dimers (p(2×2))", "what_changes": "the precursor"}], "method": {"slab": "The slab was cut from the bulk crystal, with 7 atomic layers and an H-capped back. The lowest 2 layers and their H are held. For this record DFT relaxed all but the 32 held atoms of the slab's 72 (Ge₂₈Si₂₈H₁₆), in a periodic cell of 11.07 by 11.07 Å at 90° (1.22 nm²) that is 30 Å high.", "dft": "Plane-wave PAW DFT, with a cutoff of 510 eV (around which the plane waves fade out), a 2×2 mesh of k-points shifted from Γ by 0.5 and 0.5 of a step, Gaussian smearing of 0.01 eV and a dipole correction. Each gas is one molecule in a box, at the same cutoff. Structures were converged on r²SCAN+rVV10's own forces, to 0.03 eV/Å unless a doubt says otherwise, by our optimiser, in which a learned potential only chooses the next point. Each energy is then a single point with a search for lower electronic states, magnetic ones included. The values in HSE06-D3(BJ), optB88-vdW and rev-vdW-DF2 are such single points on r²SCAN+rVV10's structures, and not those methods' own minima or saddles. ωB97M-V was run only where r²SCAN+rVV10 gives the slab a gap of over 1.2 eV in all the states concerned.", "search_for_poses": "Poses of the whole molecule were proposed by the learned potential PET-MAD-S 1.6.0 and another learned potential, from 240 starts and by brief heating. DFT relaxed 6 of the lowest. The bound state is the lowest that stayed whole, of those and of the reactions' own starts, and a lower one may exist.", "search_for_reactions": "The sorts of reaction were chosen by rule, from the molecule's groups and the face's sites. Each was searched with the potential PET-MAD (PET-MAD-S 1.6, learned from r²SCAN without spin), with D3(BJ) added, from many docked starts at a few sites of each kind and from the lowest poses, by climbing from half-made bonds and by driving them. A second search with a learned potential proposed further paths. DFT followed the likeliest paths of the likeliest sorts, going by their tops and by how firmly their products are held. A product is its own path's, and a lower one may lie at another site. A saddle has a negative curvature in DFT, and was followed down on both sides. No barrier was searched for between the gas, the bound state and a path's own start. A lower path, or another reaction altogether, may exist.", "warnings": "The optimiser's points go through the program's interface for dynamics, which can warn of a trajectory's energy whenever the search jumps to an unrelated structure. A real change of electronic state at a given structure shows against its single point, and is then listed as a doubt.", "states": "All of these are r²SCAN+rVV10's, unless a key names another method. An atom's number is its place in the cell, and a bonded neighbour is any atom within about 1.3 times the sum of the covalent radii, which at a saddle can be a mere contact. Energies count from the surface before the step, with any arriving gas far away. An imaginary wavenumber is from DFT's curvature along a direction that the optimiser's model gave, so its size is a lower limit. Bader's charges are left out where their basins were doubtful, and on a slab with covalent bonds between like atoms, where their signs can mislead. Löwdin's are on another scale, and are too positive by the electrons that their orbitals miss, as their mean shows. A slab's gap and edges are those of the whole thin slab at its k-points, surface states and underside included, so they aren't the material's own. Those points omit Γ, so they can overstate even the slab's gap, and serve only to compare states. Where a molecule has no bound empty level, its LUMO is a state of its box. The dipole is the whole cell's, and is positive where its positive end is on top. Lists of vibrations hold the other atoms still, and so can give a smaller imaginary one. Positions are those of the molecule and the atoms that hold it, with the vacuum along +z."}, "known_errors": ["This method's transition states missed our check against measurements: r²SCAN+rVV10 put 18 of 19, mostly of small molecules on silicon and metals, lower against the gas than experiments do, and was off by 0.38 eV on average (76% of their mean size, or 3.7 decades in a rate at 250 °C), and rev-vdW-DF2 by 0.30 eV (59%). A second check judged r²SCAN+rVV10's mean errors by pass marks that we fixed beforehand. Its measurements are mostly of small molecules, and its desorptions mostly of weakly bound ones, near 200 K. The 55 free-energy barriers to desorption from metals were 22% off, mostly too high, which passes, but is no better than guessing one value for all (rev-vdW-DF2 was 30% off, mostly too low, and misses). Without Au and Ag r²SCAN+rVV10's error is 32%, which would miss. The 31 on bare oxides and graphite were 18% off, which passes (rev-vdW-DF2 was 29% off, and misses). The 20 prefactors of desorption were 1.5 decades off, mostly too high, which only just passes, but is no better than guessing one value for all. The 16 free-energy barriers to a first reaction on metals were 26% off, mostly too low, which misses (rev-vdW-DF2 was 26% off, mostly too low, and misses). The 14 free-energy barriers to a layer's decomposition on metals were 51% off, mostly too high, which misses, and is no better than guessing one value for all (rev-vdW-DF2 was 50% off, and misses). The worst was four times too high, in a perfect layer that left its fragments no free site, and 3 more layers gave no value. The 10 chances that a precursor reacts at a collision were 4.2 decades off, too high in 8, which misses, and is no better than guessing one value for all (rev-vdW-DF2 was 4.0 decades off, too high in 8, and misses). About half of those references are our estimates from the dose that saturates a face, whereas the calculation is for its best site. The 12 chances that H₂ or CH₄ reacts at a collision with a metal were 1.6 decades off, too high in 12, which passes (rev-vdW-DF2 was 1.0 decades off, too high in 10, and passes). The 43 full layers' densities were 27% off, which misses. On metals the outcome was right for 42 of 43 molecules that react on heating, and 18 of 27 that leave whole, which misses. Another 5 of its slowest cases hadn't ended. No rate was checked for a precursor of Mo, Ru or Hf, on a native oxide, or for any precursor on a layer.", "In r²SCAN+rVV10, 39 bound states moved by 0.02 eV on average (1% of the binding), and by 0.2 eV at most. The tops of 34 fastest reactions moved by 0.11 eV (11% of the barrier): four were lower by 0.1 to 0.5 eV, and three were higher, the worst by 0.8 and 1.2 eV. Once a slower reaction's top fell by 0.5 eV, which made it the fastest. Both searches share their potentials and their rules for sites, so they can miss the same path.", "Outside the rates, energies are electronic ones, extrapolated to no smearing, with no zero-point, thermal or entropy terms and no spin–orbit coupling. They hold for this slab and coverage, and the slab's size wasn't varied for this case.", "The face is one ideal slab, without steps, defects or impurities other than any that its description names, and it carries one such molecule in each cell.", "These are calculated steps on ideal slabs, and no forecast of whether or where a film grows, even where the methods agree. A rule that we built on such steps called 22 of 50 published cases of selective deposition rightly (44%), where always saying “no selectivity” gets 25."], "doubts": ["The alloy is one random arrangement, with each layer half Ge and every dimer Si–Ge, whereas Ge gathers at a real face.", "Scissions were searched for within a row of dimers. One across the trough between two rows is given only if a pose fell that way, and its top might be lower, as one molecule's was by 0.25 eV."], "binding": {"value": {"quantity": "adsorption energy, which is negative where it binds. With its sign turned it's the barrier to desorption, if none lies in the way of adsorption", "eV": {"r²SCAN+rVV10": -1.8, "HSE06-D3(BJ)": -1.97, "optB88-vdW": -1.61, "rev-vdW-DF2": -1.52}, "agreement": "The slab's 4 methods with dispersion agree on the sign, and span 0.45 eV, or 25% of r²SCAN+rVV10's value."}, "relaxed_poses_above_the_lowest_in_r²SCAN+rVV10_eV": "0.00, 0.00, 0.01, 0.03, 0.04, 0.68. These are the relaxations' own energies, before any search for a lower magnetic state.", "held_by": "1 bond between its P and the face's Si", "shortest_distances_Å": {"its P to the face's Si": 2.29}, "states": {"the surface alone": {"bonded_neighbours_Å": {"Si42": "Si49 2.34, Si37 2.37, Si34 2.39, Ge50 2.50", "Si49": "Si42 2.34, Ge41 2.36, Ge52 2.46"}, "loewdin_charges_e": {"Si42": 0.03, "Si49": 0.26, "mean of all atoms": 0.04}, "gap_eV": {"r²SCAN+rVV10": 0.57, "HSE06-D3(BJ)": 0.92}, "band_edges_from_the_vacuum_eV": {"r²SCAN+rVV10": {"highest_filled": -5.3, "lowest_empty": -4.73}, "HSE06-D3(BJ)": {"highest_filled": -5.44, "lowest_empty": -4.52}}, "dipole_e_Å": -0.2}, "the free molecule": {"bonded_neighbours_Å": {"P73": "H75 1.42, H74 1.42, C77 1.88"}, "loewdin_charges_e": {"P73": 0.2, "mean of all atoms": 0.03}, "homo_lumo_gap_eV": {"r²SCAN+rVV10": 5.8, "HSE06-D3(BJ)": 6.07}}, "the bound molecule": {"bonded_neighbours_Å": {"Si42": "Si37 2.34, Si49 2.38, Si34 2.39, Ge50 2.49", "Si49": "P73 2.29, Si42 2.38, Ge41 2.41, Ge52 2.54", "P73": "H74 1.41, H75 1.41, C77 1.85, Si49 2.29"}, "loewdin_charges_e": {"Si42": 0.03, "Si49": 0.09, "P73": 0.61, "mean of all atoms": 0.03}, "gap_eV": {"r²SCAN+rVV10": 0.64, "HSE06-D3(BJ)": 1.01}, "dipole_e_Å": 0.53}}, "vibrations": {"method": "r²SCAN+rVV10, harmonic, with imaginary wavenumbers written as negative", "moving_atoms": "C4H11PSi", "zero_point_energy_less_the_reactants_eV": 0.05, "wavenumbers_per_cm": [3098, 3090, 3087, 3085, 3082, 3080, 3010, 3006, 3002, 2428, 2385, 1501, 1494, 1491, 1470, 1466, 1465, 1421, 1391, 1388, 1231, 1224, 1204, 1051, 1042, 1032, 966, 952, 945, 838, 814, 797, 598, 487, 443, 388, 369, 355, 325, 295, 286, 278, 260, 235, 218, 125, 90, 80, 64, 38, 24]}, "positions_Å": "Si34 5.55 8.31 12.64; Si37 8.27 5.54 12.35; Ge41 4.12 4.00 13.98; Si42 7.05 6.88 13.83; Si49 6.09 5.01 14.94; Ge50 8.68 7.85 15.44; Ge52 7.89 3.34 15.60; P73 5.50 6.17 16.82; H74 6.67 6.63 17.47; H75 4.87 7.39 16.49; C76 4.53 6.46 19.37; C77 4.44 5.49 18.18; C78 3.00 5.42 17.67; C79 4.97 4.11 18.55; H80 3.88 6.09 20.17; H81 5.55 6.52 19.76; H82 4.20 7.46 19.09; H83 2.91 4.76 16.80; H84 2.62 6.41 17.40; H85 2.37 5.01 18.46; H86 4.89 3.41 17.72; H87 6.02 4.14 18.87; H88 4.37 3.71 19.38"}, "notes_on_the_binding": ["HSE06-D3(BJ)'s values are less sure, since the program warned of the surface alone and the bound molecule (dispersion reference change)."], "reactions": [{"sort": "scission of its P–H bond", "equation": "PH₂(tBu) → PH(tBu)* + H*", "reacting_bonds": {"where_the_path's_search_began": "with the molecule's P brought to a Si atom bonded to two Ge and one Si, and its H to a Ge atom bonded to one Ge and two Si, across the bond between those", "bonds_to_form": ["P73–Si51", "H75–Ge56"], "bonds_to_break": ["P73–H75"], "bonds_free_to_break_or_stay": ["Si51–Ge56"]}, "outcome": "One saddle was found on the path. Another proposed path has a saddle 0.23 eV lower in r²SCAN+rVV10, but was passed over, as its product was poorer or its other stages higher or not found.", "values": [{"quantity": "barrier, from the bound molecule to the highest saddle", "eV": {"r²SCAN+rVV10": 0.87, "HSE06-D3(BJ)": 1.02, "optB88-vdW": 0.91, "rev-vdW-DF2": 0.87}, "agreement": "The slab's 4 methods with dispersion span 0.15 eV, or 17% of r²SCAN+rVV10's value."}, {"quantity": "energy of the highest saddle, from the reactants apart", "eV": {"r²SCAN+rVV10": -0.92, "HSE06-D3(BJ)": -0.96, "optB88-vdW": -0.7, "rev-vdW-DF2": -0.65}, "agreement": "The slab's 4 methods with dispersion agree on the sign, and span 0.31 eV, or 34% of r²SCAN+rVV10's value."}, {"quantity": "reaction energy with all the products on the surface, from the reactants apart", "eV": {"r²SCAN+rVV10": -2.02, "HSE06-D3(BJ)": -2.12, "optB88-vdW": -1.74, "rev-vdW-DF2": -1.64}, "agreement": "The slab's 4 methods with dispersion agree on the sign, and span 0.48 eV, or 24% of r²SCAN+rVV10's value."}], "notes": ["HSE06-D3(BJ)'s values are less sure, since the program warned of the surface before the step, the path's start, the saddle and the path's end (dispersion reference change)."], "states": [{"state": "the path's start", "is": "a minimum", "energy_eV": -1.74, "lengths_Å": {"P73–Si51": 2.28, "H75–Ge56": 3.31, "P73–H75": 1.41, "Si51–Ge56": 2.52}, "bonded_neighbours_Å": {"Si51": "P73 2.28, Si43 2.36, Ge44 2.41, Ge56 2.52", "Ge56": "Si48 2.48, Si51 2.52, Ge41 2.50", "P73": "H75 1.41, H74 1.41, C77 1.84, Si51 2.28", "H75": "P73 1.41"}, "loewdin_charges_e": {"Si51": 0.11, "Ge56": -0.23, "P73": 0.61, "H75": 0.05, "mean of all atoms": 0.03}, "gap_eV": {"r²SCAN+rVV10": 0.63, "HSE06-D3(BJ)": 0.99}, "dipole_e_Å": 0.56}, {"state": "the saddle", "is": "a saddle", "energy_eV": -0.92, "lengths_Å": {"P73–Si51": 2.27, "H75–Ge56": 1.93, "P73–H75": 1.65, "Si51–Ge56": 2.47}, "angles_deg": {"H75–P73–Si51": 86, "Ge56–Si51–P73": 80, "P73–H75–Ge56": 116, "Si51–Ge56–H75": 75}, "imaginary_wavenumber_per_cm": 789, "bonded_neighbours_Å": {"Si51": "P73 2.27, Si43 2.34, Ge44 2.39, Ge56 2.47", "Ge56": "H75 1.93, Si48 2.45, Si51 2.47, Ge41 2.48", "P73": "H74 1.42, H75 1.65, C77 1.89, Si51 2.27", "H75": "P73 1.65, Ge56 1.93"}, "loewdin_charges_e": {"Si51": 0.1, "Ge56": -0.12, "P73": 0.36, "H75": 0.05, "mean of all atoms": 0.03}, "gap_eV": {"r²SCAN+rVV10": 0.61, "HSE06-D3(BJ)": 0.94}, "dipole_e_Å": 0.33}, {"state": "the path's end", "is": "a minimum", "energy_eV": -2.02, "lengths_Å": {"P73–Si51": 2.26, "H75–Ge56": 1.54, "P73–H75": 3.26, "Si51–Ge56": 2.44}, "bonded_neighbours_Å": {"Si51": "P73 2.26, Si43 2.37, Ge44 2.42, Ge56 2.44", "Ge56": "H75 1.54, Si48 2.41, Si51 2.44, Ge41 2.44", "P73": "H74 1.42, C77 1.88, Si51 2.26", "H75": "Ge56 1.54"}, "loewdin_charges_e": {"Si51": 0.15, "Ge56": 0.08, "P73": 0.15, "H75": -0.01, "mean of all atoms": 0.03}, "gap_eV": {"r²SCAN+rVV10": 0.6, "HSE06-D3(BJ)": 0.97}, "dipole_e_Å": 0.02}], "vibrations_at_its_top": {"method": "r²SCAN+rVV10, harmonic, with imaginary wavenumbers written as negative", "moving_atoms": "C4H11GePSi", "zero_point_energy_less_the_reactants_eV": -0.05, "wavenumbers_per_cm": [3098, 3093, 3092, 3078, 3074, 3068, 3007, 3003, 2996, 2392, 1499, 1492, 1483, 1468, 1462, 1459, 1416, 1387, 1384, 1300, 1231, 1219, 1179, 1052, 1026, 999, 961, 949, 942, 809, 792, 595, 562, 480, 394, 388, 368, 362, 306, 300, 287, 279, 276, 230, 191, 187, 150, 124, 104, 86, 61, 39, 26, -793]}, "positions_Å": {"the saddle": "Ge41 4.11 4.02 14.02; Si43 4.02 -1.36 13.88; Ge44 6.93 1.52 13.98; Si48 1.45 1.27 13.80; Si51 5.01 0.48 14.94; Ge56 3.19 2.12 15.30; P73 4.88 0.47 17.21; H74 5.58 1.67 17.48; H75 3.48 1.31 17.02; C76 5.61 -0.54 19.69; C77 5.92 -0.75 18.21; C78 5.56 -2.17 17.77; C79 7.39 -0.45 17.91; H80 6.22 -1.22 20.29; H81 5.84 0.48 20.01; H82 4.56 -0.75 19.91; H83 6.16 -2.88 18.33; H84 5.76 -2.32 16.71; H85 4.50 -2.39 17.95; H86 8.02 -1.16 18.45; H87 7.62 -0.55 16.85; H88 7.66 0.56 18.23", "the path's end": "Ge41 4.17 4.07 13.94; Si43 4.04 -1.32 13.91; Ge44 6.88 1.50 14.03; Si48 1.43 1.27 13.77; Si51 5.00 0.45 15.15; Ge56 3.24 2.13 15.10; P73 4.82 0.18 17.39; H74 5.39 1.45 17.69; H75 2.77 2.54 16.51; C76 6.21 -0.82 19.53; C77 6.24 -0.91 18.00; C78 5.93 -2.33 17.56; C79 7.60 -0.45 17.50; H80 6.98 -1.47 19.95; H81 6.40 0.19 19.88; H82 5.24 -1.15 19.93; H83 6.69 -3.02 17.94; H84 5.92 -2.42 16.47; H85 4.95 -2.66 17.93; H86 8.39 -1.09 17.90; H87 7.66 -0.49 16.40; H88 7.81 0.58 17.80"}}, {"sort": "scission of its P–tBu bond", "equation": "PH₂(tBu) → PH₂* + tBu*", "reacting_bonds": {"where_the_path's_search_began": "with the molecule's P brought to a Ge atom bonded to two Ge and one Si, and its C to a Si atom bonded to three Ge", "bonds_to_form": ["P73–Ge52", "C77–Si53"], "bonds_to_break": ["P73–C77"]}, "outcome": "One saddle was found on the path.", "doubts": ["Some of these results are doubtful; see the notes after them."], "values": [{"quantity": "barrier, from the bound molecule to the highest saddle", "eV": {"r²SCAN+rVV10": 2.64, "HSE06-D3(BJ)": 2.91, "optB88-vdW": 2.48, "rev-vdW-DF2": 2.45}, "agreement": "The slab's 4 methods with dispersion span 0.46 eV, or 17% of r²SCAN+rVV10's value."}, {"quantity": "energy of the highest saddle, from the reactants apart", "eV": {"r²SCAN+rVV10": 0.84, "HSE06-D3(BJ)": 0.94, "optB88-vdW": 0.87, "rev-vdW-DF2": 0.93}, "agreement": "The slab's 4 methods with dispersion agree on the sign, and span 0.10 eV, or 12% of r²SCAN+rVV10's value."}, {"quantity": "reaction energy with all the products on the surface, from the reactants apart", "eV": {"r²SCAN+rVV10": -1.84, "HSE06-D3(BJ)": -1.94, "optB88-vdW": -1.61, "rev-vdW-DF2": -1.48}, "agreement": "The slab's 4 methods with dispersion agree on the sign, and span 0.46 eV, or 25% of r²SCAN+rVV10's value."}], "notes": ["HSE06-D3(BJ)'s values are less sure, since the program warned of the surface before the step, the path's start, the saddle and the path's end (dispersion reference change)."], "states": [{"state": "the saddle", "is": "a saddle", "energy_eV": 0.84, "lengths_Å": {"P73–Ge52": 2.47, "C77–Si53": 2.81, "P73–C77": 2.8}, "angles_deg": {"C77–P73–Ge52": 163, "P73–C77–Si53": 48}, "imaginary_wavenumber_per_cm": 187, "bonded_neighbours_Å": {"Ge52": "Si49 2.42, P73 2.47, Ge44 2.50, Ge45 2.50", "Si53": "P73 2.29, Ge45 2.48, Ge50 2.50, Ge46 2.51", "P73": "H75 1.41, H74 1.42, Si53 2.29, Ge52 2.47", "C77": "C78 1.50, C79 1.50, C76 1.51"}, "loewdin_charges_e": {"Ge52": -0.09, "Si53": 0.22, "P73": 0.35, "C77": 0.01, "mean of all atoms": 0.03}, "gap_eV": {"r²SCAN+rVV10": 0.36, "HSE06-D3(BJ)": 0.45}, "dipole_e_Å": 0.29}, {"state": "the path's end", "is": "a minimum", "energy_eV": -1.84, "lengths_Å": {"P73–Ge52": 2.36, "C77–Si53": 1.93, "P73–C77": 4.68}, "bonded_neighbours_Å": {"Ge52": "P73 2.36, Si49 2.44, Ge44 2.44, Ge45 2.49", "Si53": "C77 1.93, Ge46 2.41, Ge45 2.43, Ge50 2.52", "P73": "H75 1.42, H74 1.42, Ge52 2.36", "C77": "C76 1.53, C78 1.53, C79 1.53, Si53 1.93"}, "loewdin_charges_e": {"Ge52": 0.08, "Si53": 0.38, "P73": 0.02, "C77": -0.11, "mean of all atoms": 0.03}, "gap_eV": {"r²SCAN+rVV10": 0.53, "HSE06-D3(BJ)": 0.84}, "dipole_e_Å": -0.04}], "notes_on_the_results": {"doubts": ["Another proposed path, which might be lower, came to nothing in DFT. It reacted in another way first."]}}], "rates": {"about": "Rates are by transition-state theory, from each named method's energies on r²SCAN+rVV10's structures, with a value for each temperature. The spread is the range of the methods' logarithms. rev-vdW-DF2 and optB88-vdW are close kin, so their agreement shows little. Gases are ideal, with their translation, rigid rotation, symmetry number and spin. Calculated vibrations are r²SCAN+rVV10's harmonic ones, of the whole molecule and of the surface's light atoms that it engages. A small imaginary one counts as real, and any under 50 cm⁻¹ is raised to that. Estimated vibrations come from a rule of ours, which turns a gas's rigid motions into soft vibrations and is fitted to calculated ones, so their prefactors are only typical ones. On 919 calculated states, most of them outside that fit, it misses the free energy's thermal part by 12% on average (about 13-fold in a rate at 280 °C), and by far more with bulky ligands, so it's shifted to match a like calculated state where there is one. Every site is taken to cover 0.2 nm², to match the calculated one, to ignore its neighbours and to trap each molecule that strikes it while it's empty. Desorption follows from that by detailed balance. “At once” marks a constant over kT/h, about 10¹³ s⁻¹, where this theory fails and no spread is given. A reaction's rate is how fast an unreacted site is converted for good, if that were its only reaction. A product can fall back until its by-product leaves, or until a further step uses it up, which is assumed to take a second. Only the time that a site spends unreacted is counted, so a rate can exceed that step's. The rate includes the wait for a molecule, so it can't exceed the collisions, and methods that all reach that limit may still differ on the barrier. Tunnelling, other conformers and a weakly bound molecule's free gliding are left out, so the spread isn't the whole error. These are single steps on an ideal face, and not rates of growth.", "celsius": [150, 250, 350, 450], "gas_pressure_Pa": 10, "log10_collisions_with_a_site_per_second": [4.4, 4.4, 4.3, 4.3], "the_whole_molecule": {"vibrations": "calculated", "entropy_of_adsorption_J_per_mol_K_at_250_C_and_1_bar": -175, "desorption": {"log10_prefactor_per_second_at_250_C": 17.3, "arrhenius_activation_energy_eV_at_250_C": {"r²SCAN+rVV10": 1.67, "rev-vdW-DF2": 1.4, "optB88-vdW": 1.49, "HSE06-D3(BJ)": 1.85}, "log10_rate_constant_per_second": {"r²SCAN+rVV10": [-2.6, 1.2, 3.8, 5.6], "rev-vdW-DF2": [0.6, 3.9, 6.0, 7.5], "optB88-vdW": [-0.5, 3.0, 5.2, 6.9], "HSE06-D3(BJ)": [-4.7, -0.5, 2.4, 4.4], "spread": [5.3, 4.4, 3.6, 3.1]}}, "log10_share_of_sites_taken_if_it_did_not_react": {"r²SCAN+rVV10": [0.0, 0.0, -0.1, -1.3], "rev-vdW-DF2": [0.0, -0.1, -1.7, -3.2], "optB88-vdW": [0.0, 0.0, -1.0, -2.6], "HSE06-D3(BJ)": [0.0, 0.0, 0.0, -0.3], "spread": [0.0, 0.1, 1.7, 2.9]}}, "reactions": [{"equation": "PH₂(tBu) → PH(tBu)* + H*", "note": "By r²SCAN+rVV10 at 150 °C its product mostly falls back, so its rate rests on the assumed further step, and would be higher if that is quicker.", "vibrations": "calculated", "over_its_transition_state_from_the_bound_molecule": {"log10_prefactor_per_second_at_250_C": 12.8, "arrhenius_activation_energy_eV_at_250_C": {"r²SCAN+rVV10": 0.79, "rev-vdW-DF2": 0.78, "optB88-vdW": 0.83, "HSE06-D3(BJ)": 0.93}, "log10_rate_constant_per_second": {"r²SCAN+rVV10": [3.4, 5.2, 6.4, 7.3], "rev-vdW-DF2": [3.4, 5.2, 6.4, 7.3], "optB88-vdW": [2.9, 4.8, 6.1, 7.0], "HSE06-D3(BJ)": [1.7, 3.8, 5.2, 6.3], "spread": [1.7, 1.4, 1.2, 1.0]}}, "log10_reverse_rate_constant_per_second": {"r²SCAN+rVV10": [0.4, 2.9, 4.5, 5.7], "rev-vdW-DF2": [1.8, 3.9, 5.4, 6.5], "optB88-vdW": [1.1, 3.4, 4.9, 6.1], "HSE06-D3(BJ)": [-0.4, 2.2, 4.0, 5.2], "spread": [2.2, 1.7, 1.4, 1.3]}, "log10_rate_of_first_reaching_its_product_per_site_per_second": {"r²SCAN+rVV10": [3.3, 4.3, 4.3, 4.3], "rev-vdW-DF2": [3.4, 4.3, 4.2, 3.9], "optB88-vdW": [2.9, 4.2, 4.3, 4.1], "HSE06-D3(BJ)": [1.7, 3.7, 4.3, 4.3], "spread": [1.7, 0.6, 0.1, 0.4]}, "log10_rate_per_site_per_second_if_it_were_the_only_reaction": {"r²SCAN+rVV10": [2.8, 2.3, 1.8, 0.2], "rev-vdW-DF2": [1.7, 1.2, -0.6, -2.4], "optB88-vdW": [1.8, 1.4, 0.2, -1.6], "HSE06-D3(BJ)": [1.5, 1.6, 1.3, 0.7], "spread": [1.3, 1.1, 2.4, 3.1]}}, {"equation": "PH₂(tBu) → PH₂* + tBu*", "vibrations": "calculated and estimated", "over_its_transition_state_from_the_bound_molecule": {"log10_prefactor_per_second_at_250_C": 12.8, "log10_rate_constant_per_second": {"r²SCAN+rVV10": [-18.3, -12.4, -8.3, -5.4], "rev-vdW-DF2": [-16.1, -10.6, -6.8, -4.1], "optB88-vdW": [-16.4, -10.9, -7.1, -4.3], "HSE06-D3(BJ)": [-21.5, -15.0, -10.5, -7.3], "spread": [5.4, 4.4, 3.7, 3.2]}}, "log10_rate_per_site_per_second_if_it_were_the_only_reaction": {"r²SCAN+rVV10": [-18.3, -12.4, -8.5, -6.7], "rev-vdW-DF2": [-16.1, -10.7, -8.5, -7.3], "optB88-vdW": [-16.4, -10.9, -8.0, -6.9], "HSE06-D3(BJ)": [-21.5, -15.0, -10.5, -7.6], "spread": [5.4, 4.3, 2.5, 0.9]}}]}, "run_times": ["placing of the adsorbate's starts, by geometry alone: 4 s on 4 vCPUs (Intel Xeon).", "relaxations with a learned potential, and not DFT, 2 runs (88 atoms): 2 to 26 s each on one shared H100.", "anneals by molecular dynamics, and relaxations with a learned potential, and not DFT, 3 runs (88 atoms): 31 to 71 s each on one shared H100.", "search for poses with the learned potential PET-MAD-S 1.6.0 and D3 (88 atoms): 656 s on 16 vCPUs (AMD EPYC).", "r²SCAN+rVV10 relaxation, with the learned potential PET-MAD choosing the steps, 10 runs (72 to 88 atoms): 55 to 340 s each on 16 vCPUs (AMD EPYC, Intel Xeon).", "r²SCAN+rVV10 single point, with a search for lower electronic states, 11 runs (72 to 88 atoms): 128 to 491 s each on 16 vCPUs (AMD EPYC, Intel Xeon).", "r²SCAN+rVV10 relaxation of a molecule in the DFT code, with the learned potential PET-MAD choosing the steps (16 atoms): 20 s on 8 vCPUs (AMD EPYC).", "r²SCAN+rVV10 single point of a molecule in the DFT code, with a search for lower electronic states (16 atoms): 39 s on 8 vCPUs (AMD EPYC).", "search for the step's paths with the learned potential PET-MAD and D3(BJ), 2 runs (88 atoms): 2,789 to 5,226 s each on 16 vCPUs (AMD EPYC).", "first guesses at the step's saddles with the learned potential PET-MAD and D3(BJ), 2 runs (88 atoms): 179 to 331 s each on 16 vCPUs (AMD EPYC, Intel Xeon).", "searches for saddles and their ends with a learned potential, and not DFT, 6 runs (88 atoms): 11 to 265 s each on one shared H100.", "turning groups about their bonds, with no energies, 2 runs: 2 to 4 s each on 4 vCPUs (AMD EPYC).", "checks of the proposed structures with the learned potential PET-MAD and D3(BJ), 2 runs (88 atoms): 101 to 121 s each on 8 vCPUs (AMD EPYC).", "r²SCAN+rVV10 search for saddles and their ends in the DFT code, with the learned potential PET-MAD choosing the steps, 2 runs (88 atoms): 873 to 3,191 s each on 32 vCPUs (AMD EPYC).", "rev-vdW-DF2 single point of a molecule in the DFT code, with a search for lower electronic states (16 atoms): 27 s on 8 vCPUs (Intel Xeon).", "optB88-vdW single point of a molecule in the DFT code, with a search for lower electronic states (16 atoms): 33 s on 8 vCPUs (Intel Xeon).", "HSE06-D3(BJ) single point of a molecule in the DFT code, with a search for lower electronic states (16 atoms): 36 s on 8 vCPUs (Intel Xeon).", "rev-vdW-DF2 single point, with a search for lower electronic states, 2 runs (72 to 88 atoms): 82 to 149 s each on 16 vCPUs (AMD EPYC, Intel Xeon).", "optB88-vdW single point, with a search for lower electronic states, 2 runs (72 to 88 atoms): 135 to 304 s each on 16 vCPUs (Intel Xeon).", "HSE06-D3(BJ) single point, with a search for lower electronic states, 2 runs (72 to 88 atoms): 736 to 828 s each on 16 vCPUs (Intel Xeon).", "rev-vdW-DF2 single points on 3 structures in the DFT code, with a search for lower electronic states, 2 runs (88 atoms): 485 to 650 s each on 16 vCPUs (Intel Xeon).", "optB88-vdW single points on 3 structures in the DFT code, with a search for lower electronic states, 2 runs (88 atoms): 263 to 425 s each on 16 vCPUs (AMD EPYC).", "HSE06-D3(BJ) single points on 3 structures in the DFT code, with a search for lower electronic states, 2 runs (88 atoms): 2,320 to 3,190 s each on 16 vCPUs (Intel Xeon).", "r²SCAN+rVV10 force constants by finite differences in the DFT code, 9 runs (72 to 88 atoms): 99 to 2,316 s each on 16 vCPUs (AMD EPYC, Intel Xeon).", "r²SCAN+rVV10 force constants by finite differences in the DFT code (16 atoms): 1,417 s on 8 vCPUs (Intel Xeon)."]}